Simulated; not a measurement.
{"material": "amorphous Ge₀.₈Sc₀.₂O₁.₉ on 4H-SiC", "family": "amorphous insulators on GaN and silicon carbide", "design": {"channel": "4H-SiC", "host": "Ge", "guest": "Sc", "share": 0.2, "nitrogen": 0}, "what": "one periodic stack of amorphous Ge₀.₈Sc₀.₂O₁.₉ and 4H-SiC(0001), with two interfaces", "formula": "Sc8C120Ge32H24O88Si120", "method": "Quenched from the melt with the learned potential PET-MAD, and partly relaxed in r²SCAN with the channel's inner planes held. The barriers use this stack's line-up, HSE06 edges for the channel, and dielectric-dependent PBE0 edges for the vibrating glass. The channel is two mirrored halves, whose backs are capped with hydrogen and face each other across a gap.", "check_against_measurements": {"summary": "Barriers for holes were compared with 18 photoemission values from three groups, mostly of simple oxides on GaN. A change of insulator within one group's values was 0.63 eV off, against 1.03 eV for predicting no change, but among the metal oxides alone it was hardly better than predicting no change. Barriers for electrons failed the same check (1.6 eV off, no better than no change), and oxynitrides, the interface's own dipole and the other properties are unchecked.", "properties": {"barrier for holes": {"bar": "missed, with an error in a change of 0.63 eV, where 0.5 was allowed and predicting no change gives 1.03", "least_change_taken_as_resolved": "0.65 eV"}}, "failed": {"barrier for electrons": "an error in a change of 1.63 eV, against a bar of 0.50 and 1.60 for predicting no change"}}, "known_limit": "Against 12 measured cases on GaN and SiC, ten of this method's conduction edges were within about 0.8 eV, as often high as low. MgO's was about 3 eV too low, and that of an oxide of Al and Ti 1.5 eV too high. So a change in the barrier for electrons between insulators was no better than predicting none.", "caveats": ["By our own rule, a cell is partly crystallised if its cations' strongest Bragg peak is over half a perfect crystal's. Glassy ones have 0.15 to 0.4 of it, and some lie between.", "The hybrid's gaps of these glasses can miss those of real films by about 2 eV either way. Silica's is 9.9 eV against a measured 8.9 (Afanas'ev and Stesmans, 2000), and MgO's barriers on GaN are 2.3 eV for holes and 0.1 for electrons, against a measured 1.2 and 2.8 (Supardan and colleagues, 2019)."], "quench_ps": 13.8, "partly_crystallised": false, "strongest_bragg_peak_of_the_cations": 0.21, "barriers_ev": {"electrons": -0.825, "holes": 3.969}, "r2scan_gap_at_one_k_point_ev": 1.24, "largest_force_left_ev_angstrom": 0.118, "structure_from_learned_potential": {"lattice_angstrom": [[9.228, 5.328, 0.0], [-9.228, 5.328, 0.0], [0.0, 0.0, 49.606]], "sites_fractional": [["Si", 0.0002, 0.5027, 0.5517], ["Si", 0.1667, 0.8365, 0.5528], ["Si", 0.0001, 0.0023, 0.5517], ["Si", 0.1651, 0.3364, 0.5505], ["Si", 0.3345, 0.6715, 0.5525], ["Si", 0.3305, 0.1718, 0.5545], ["Si", 0.4962, 0.5014, 0.5542], ["Si", 0.6676, 0.8387, 0.5525], ["Si", 0.5056, 0.0095, 0.5535], ["Si", 0.6687, 0.3377, 0.5511], ["Si", 0.8336, 0.666, 0.5525], ["Si", 0.8345, 0.1726, 0.5522], ["C", 0.1669, 0.67, 0.54], ["C", 0.3344, 0.0047, 0.5413], ["C", 0.1659, 0.1687, 0.5392], ["C", 0.3337, 0.5044, 0.5395], ["C", 0.501, 0.839, 0.5402], ["C", 0.4995, 0.336, 0.5406], ["C", 0.666, 0.6687, 0.5411], ["C", 0.8341, 0.0046, 0.5398], ["C", 0.6687, 0.1713, 0.5391], ["C", 0.8347, 0.5026, 0.5388], ["C", 0.9996, 0.8346, 0.5398], ["C", 0.9993, 0.3369, 0.5388], ["Si", 0.1667, 0.6673, 0.5019], ["Si", 0.3337, 0.0012, 0.5026], ["Si", 0.1668, 0.1667, 0.5016], ["Si", 0.3339, 0.5011, 0.5018], ["Si", 0.5001, 0.8345, 0.5021], ["Si", 0.4994, 0.3336, 0.5023], ["Si", 0.6662, 0.6666, 0.5024], ["Si", 0.8334, 0.0009, 0.5018], ["Si", 0.6668, 0.1672, 0.5015], ["Si", 0.8335, 0.5004, 0.5013], ["Si", 0.9999, 0.8333, 0.5018], ["Si", 0.9995, 0.3338, 0.5013], ["C", 0.1667, 0.5, 0.4891], ["C", 0.3333, 0.8333, 0.4891], ["C", 0.1667, 1.0, 0.4891], ["C", 0.3333, 0.3333, 0.4891], ["C", 0.5, 0.6667, 0.4891], ["C", 0.5, 0.1667, 0.4891], ["C", 0.6667, 0.5, 0.4891], ["C", 0.8333, 0.8333, 0.4891], ["C", 0.6667, 1.0, 0.4891], ["C", 0.8333, 0.3333, 0.4891], ["C", 0.0, 0.6667, 0.4891], ["C", 0.0, 0.1667, 0.4891], ["Si", 0.1667, 0.5, 0.4509], ["Si", 0.3333, 0.8333, 0.4509], ["Si", 0.1667, 1.0, 0.4509], ["Si", 0.3333, 0.3333, 0.4509], ["Si", 0.5, 0.6667, 0.4509], ["Si", 0.5, 0.1667, 0.4509], ["Si", 0.6667, 0.5, 0.4509], ["Si", 0.8333, 0.8333, 0.4509], ["Si", 0.6667, 1.0, 0.4509], ["Si", 0.8333, 0.3333, 0.4509], ["Si", 0.0, 0.6667, 0.4509], ["Si", 0.0, 0.1667, 0.4509], ["C", 0.1667, 0.6667, 0.4382], ["C", 0.3333, 0.0, 0.4382], ["C", 0.1667, 0.1667, 0.4382], ["C", 0.3333, 0.5, 0.4382], ["C", 0.5, 0.8333, 0.4382], ["C", 0.5, 0.3333, 0.4382], ["C", 0.6667, 0.6667, 0.4382], ["C", 0.8333, 0.0, 0.4382], ["C", 0.6667, 0.1667, 0.4382], ["C", 0.8333, 0.5, 0.4382], ["C", 0.0, 0.8333, 0.4382], ["C", 0.0, 0.3333, 0.4382], ["Si", 0.1667, 0.6667, 0.4002], ["Si", 0.3333, 0.0, 0.4002], ["Si", 0.1667, 0.1667, 0.4002], ["Si", 0.3333, 0.5, 0.4002], ["Si", 0.5, 0.8333, 0.4002], ["Si", 0.5, 0.3333, 0.4002], ["Si", 0.6667, 0.6667, 0.4002], ["Si", 0.8333, 0.0, 0.4002], ["Si", 0.6667, 0.1667, 0.4002], ["Si", 0.8333, 0.5, 0.4002], ["Si", 0.0, 0.8333, 0.4002], ["Si", 0.0, 0.3333, 0.4002], ["C", 1.0, 0.5, 0.3876], ["C", 0.1667, 0.8333, 0.3876], ["C", 0.0, 0.0, 0.3876], ["C", 0.1667, 0.3333, 0.3876], ["C", 0.3333, 0.6667, 0.3876], ["C", 0.3333, 0.1667, 0.3876], ["C", 0.5, 0.5, 0.3876], ["C", 0.6667, 0.8333, 0.3876], ["C", 0.5, 1.0, 0.3876], ["C", 0.6667, 0.3333, 0.3876], ["C", 0.8333, 0.6667, 0.3876], ["C", 0.8333, 0.1667, 0.3876], ["Si", 1.0, 0.5, 0.3494], ["Si", 0.1667, 0.8333, 0.3494], ["Si", 0.0, 0.0, 0.3494], ["Si", 0.1667, 0.3333, 0.3494], ["Si", 0.3333, 0.6667, 0.3494], ["Si", 0.3333, 0.1667, 0.3494], ["Si", 0.5, 0.5, 0.3494], ["Si", 0.6667, 0.8333, 0.3494], ["Si", 0.5, 1.0, 0.3494], ["Si", 0.6667, 0.3333, 0.3494], ["Si", 0.8333, 0.6667, 0.3494], ["Si", 0.8333, 0.1667, 0.3494], ["C", 0.1667, 0.6667, 0.3367], ["C", 0.3333, 0.0, 0.3367], ["C", 0.1667, 0.1667, 0.3367], ["C", 0.3333, 0.5, 0.3367], ["C", 0.5, 0.8333, 0.3367], ["C", 0.5, 0.3333, 0.3367], ["C", 0.6667, 0.6667, 0.3367], ["C", 0.8333, 0.0, 0.3367], ["C", 0.6667, 0.1667, 0.3367], ["C", 0.8333, 0.5, 0.3367], ["C", 0.0, 0.8333, 0.3367], ["C", 0.0, 0.3333, 0.3367], ["H", 0.1667, 0.6667, 0.3151], ["H", 0.3333, 0.0, 0.3151], ["H", 0.1667, 0.1667, 0.3151], ["H", 0.3333, 0.5, 0.3151], ["H", 0.5, 0.8333, 0.3151], ["H", 0.5, 0.3333, 0.3151], ["H", 0.6667, 0.6667, 0.3151], ["H", 0.8333, 0.0, 0.3151], ["H", 0.6667, 0.1667, 0.3151], ["H", 0.8333, 0.5, 0.3151], ["H", 0.0, 0.8333, 0.3151], ["H", 0.0, 0.3333, 0.3151], ["Si", 0.999, 0.4998, 0.0012], ["Si", 0.1663, 0.8334, 0.0007], ["Si", 0.0013, 0.0062, 0.9989], ["Si", 0.1688, 0.332, 0.0014], ["Si", 0.3268, 0.661, 0.0002], ["Si", 0.3348, 0.1662, 0.9993], ["Si", 0.5008, 0.502, 0.9994], ["Si", 0.6626, 0.8302, 0.9995], ["Si", 0.4998, 0.0025, 0.999], ["Si", 0.6667, 0.3315, 0.9985], ["Si", 0.8347, 0.6677, 0.0001], ["Si", 0.8342, 0.1679, 0.9996], ["C", 0.1649, 0.666, 0.0134], ["C", 0.334, 0.0006, 0.0127], ["C", 0.1693, 0.1664, 0.013], ["C", 0.3341, 0.4996, 0.0131], ["C", 0.4957, 0.832, 0.0115], ["C", 0.5009, 0.3344, 0.0116], ["C", 0.6668, 0.6668, 0.0127], ["C", 0.8306, 0.9991, 0.0119], ["C", 0.6675, 0.1663, 0.0123], ["C", 0.8319, 0.4989, 0.0125], ["C", 0.0003, 0.8371, 0.0121], ["C", 0.0005, 0.3328, 0.0132], ["Si", 0.1665, 0.6666, 0.0511], ["Si", 0.3337, 0.0004, 0.0506], ["Si", 0.1674, 0.1663, 0.0507], ["Si", 0.3337, 0.4999, 0.0509], ["Si", 0.4992, 0.8334, 0.0502], ["Si", 0.5002, 0.3336, 0.0501], ["Si", 0.6667, 0.6666, 0.0506], ["Si", 0.8327, 0.9997, 0.0502], ["Si", 0.6669, 0.1666, 0.0504], ["Si", 0.8326, 0.4994, 0.0506], ["Si", 1.0, 0.8345, 0.0504], ["Si", 0.9997, 0.333, 0.0509], ["C", 0.1667, 0.5, 0.0633], ["C", 0.3333, 0.8333, 0.0633], ["C", 0.1667, 1.0, 0.0633], ["C", 0.3333, 0.3333, 0.0633], ["C", 0.5, 0.6667, 0.0633], ["C", 0.5, 0.1667, 0.0633], ["C", 0.6667, 0.5, 0.0633], ["C", 0.8333, 0.8333, 0.0633], ["C", 0.6667, 1.0, 0.0633], ["C", 0.8333, 0.3333, 0.0633], ["C", 0.0, 0.6667, 0.0633], ["C", 0.0, 0.1667, 0.0633], ["Si", 0.1667, 0.5, 0.1015], ["Si", 0.3333, 0.8333, 0.1015], ["Si", 0.1667, 1.0, 0.1015], ["Si", 0.3333, 0.3333, 0.1015], ["Si", 0.5, 0.6667, 0.1015], ["Si", 0.5, 0.1667, 0.1015], ["Si", 0.6667, 0.5, 0.1015], ["Si", 0.8333, 0.8333, 0.1015], ["Si", 0.6667, 1.0, 0.1015], ["Si", 0.8333, 0.3333, 0.1015], ["Si", 0.0, 0.6667, 0.1015], ["Si", 0.0, 0.1667, 0.1015], ["C", 0.1667, 0.6667, 0.1142], ["C", 0.3333, 0.0, 0.1142], ["C", 0.1667, 0.1667, 0.1142], ["C", 0.3333, 0.5, 0.1142], ["C", 0.5, 0.8333, 0.1142], ["C", 0.5, 0.3333, 0.1142], ["C", 0.6667, 0.6667, 0.1142], ["C", 0.8333, 0.0, 0.1142], ["C", 0.6667, 0.1667, 0.1142], ["C", 0.8333, 0.5, 0.1142], ["C", 0.0, 0.8333, 0.1142], ["C", 0.0, 0.3333, 0.1142], ["Si", 0.1667, 0.6667, 0.1523], ["Si", 0.3333, 0.0, 0.1523], ["Si", 0.1667, 0.1667, 0.1523], ["Si", 0.3333, 0.5, 0.1523], ["Si", 0.5, 0.8333, 0.1523], ["Si", 0.5, 0.3333, 0.1523], ["Si", 0.6667, 0.6667, 0.1523], ["Si", 0.8333, 0.0, 0.1523], ["Si", 0.6667, 0.1667, 0.1523], ["Si", 0.8333, 0.5, 0.1523], ["Si", 0.0, 0.8333, 0.1523], ["Si", 0.0, 0.3333, 0.1523], ["C", 1.0, 0.5, 0.1649], ["C", 0.1667, 0.8333, 0.1649], ["C", 0.0, 0.0, 0.1649], ["C", 0.1667, 0.3333, 0.1649], ["C", 0.3333, 0.6667, 0.1649], ["C", 0.3333, 0.1667, 0.1649], ["C", 0.5, 0.5, 0.1649], ["C", 0.6667, 0.8333, 0.1649], ["C", 0.5, 1.0, 0.1649], ["C", 0.6667, 0.3333, 0.1649], ["C", 0.8333, 0.6667, 0.1649], ["C", 0.8333, 0.1667, 0.1649], ["Si", 1.0, 0.5, 0.203], ["Si", 0.1667, 0.8333, 0.203], ["Si", 0.0, 0.0, 0.203], ["Si", 0.1667, 0.3333, 0.203], ["Si", 0.3333, 0.6667, 0.203], ["Si", 0.3333, 0.1667, 0.203], ["Si", 0.5, 0.5, 0.203], ["Si", 0.6667, 0.8333, 0.203], ["Si", 0.5, 1.0, 0.203], ["Si", 0.6667, 0.3333, 0.203], ["Si", 0.8333, 0.6667, 0.203], ["Si", 0.8333, 0.1667, 0.203], ["C", 0.1667, 0.6667, 0.2157], ["C", 0.3333, 0.0, 0.2157], ["C", 0.1667, 0.1667, 0.2157], ["C", 0.3333, 0.5, 0.2157], ["C", 0.5, 0.8333, 0.2157], ["C", 0.5, 0.3333, 0.2157], ["C", 0.6667, 0.6667, 0.2157], ["C", 0.8333, 0.0, 0.2157], ["C", 0.6667, 0.1667, 0.2157], ["C", 0.8333, 0.5, 0.2157], ["C", 0.0, 0.8333, 0.2157], ["C", 0.0, 0.3333, 0.2157], ["H", 0.1667, 0.6667, 0.2373], ["H", 0.3333, 0.0, 0.2373], ["H", 0.1667, 0.1667, 0.2373], ["H", 0.3333, 0.5, 0.2373], ["H", 0.5, 0.8333, 0.2373], ["H", 0.5, 0.3333, 0.2373], ["H", 0.6667, 0.6667, 0.2373], ["H", 0.8333, 0.0, 0.2373], ["H", 0.6667, 0.1667, 0.2373], ["H", 0.8333, 0.5, 0.2373], ["H", 0.0, 0.8333, 0.2373], ["H", 0.0, 0.3333, 0.2373], ["Sc", 0.0165, 0.3377, 0.6117], ["O", 0.9269, 0.6629, 0.6867], ["Ge", 0.3363, 0.668, 0.6199], ["O", 0.3238, 0.9662, 0.9228], ["O", 0.9055, 0.6145, 0.8101], ["O", 0.227, 0.4845, 0.6275], ["O", 0.9731, 0.6397, 0.6293], ["O", 0.6903, 0.2422, 0.765], ["O", 0.0112, 0.9946, 0.7295], ["Ge", 0.9352, 0.6847, 0.8432], ["O", 0.8287, 0.3467, 0.6239], ["O", 0.2004, 0.5572, 0.7196], ["O", 0.4228, 0.9472, 0.8185], ["Ge", 0.44, 0.1102, 0.945], ["O", 0.6934, 0.0543, 0.6293], ["O", 0.4227, 0.8647, 0.707], ["Ge", 0.4676, 0.1938, 0.8833], ["Sc", 0.0025, 0.8076, 0.7238], ["Ge", 0.0015, 0.5885, 0.7849], ["O", 0.5001, 0.5129, 0.9663], ["O", 0.0797, 0.1902, 0.6279], ["Ge", 0.3673, 0.8242, 0.7908], ["O", 0.9197, 0.6378, 0.758], ["O", 0.6787, 0.36, 0.6746], ["O", 0.7757, 0.7121, 0.7308], ["O", 0.3351, 0.6855, 0.585], ["Sc", 0.5542, 0.1707, 0.7952], ["O", 0.3085, 0.637, 0.9672], ["O", 0.7012, 0.6827, 0.9233], ["Ge", 0.1657, 0.8163, 0.9335], ["O", 0.0115, 0.8142, 0.9214], ["O", 0.1832, 0.7214, 0.7854], ["O", 0.1715, 0.6627, 0.9228], ["O", 0.4408, 0.71, 0.7906], ["Ge", 0.6672, 0.8889, 0.6185], ["O", 0.2747, 0.7821, 0.6337], ["O", 0.673, 0.8483, 0.585], ["Ge", 0.5887, 0.3557, 0.645], ["O", 0.9772, 0.4201, 0.681], ["O", 0.4382, 0.6466, 0.9197], ["Ge", 0.6689, 0.1778, 0.6075], ["O", 0.154, 0.3369, 0.583], ["O", 0.4952, 0.3599, 0.8708], ["O", 0.5609, 0.1277, 0.8633], ["Ge", 0.7322, 0.5995, 0.7595], ["Sc", 0.3052, 0.8969, 0.8591], ["O", 0.2944, 0.058, 0.8737], ["O", 0.978, 0.2602, 0.7256], ["O", 0.5009, 0.0154, 0.9659], ["O", 0.5209, 0.5511, 0.8285], ["O", 0.6882, 0.3445, 0.5845], ["Ge", 0.8408, 0.5053, 0.605], ["Ge", 0.9129, 0.0802, 0.7359], ["Ge", 0.8331, 0.2362, 0.7805], ["Ge", 0.0115, 0.1915, 0.9492], ["O", 0.8024, 0.027, 0.8667], ["Ge", 0.1531, 0.5314, 0.9464], ["O", 0.8818, 0.1086, 0.77], ["O", 0.9244, 0.8472, 0.8453], ["O", 0.6461, 0.8177, 0.9666], ["Ge", 0.5659, 0.6657, 0.9452], ["O", 0.7089, 0.525, 0.6304], ["O", 0.4712, 0.4886, 0.5866], ["Ge", 0.8499, 0.4721, 0.6896], ["O", 0.8269, 0.8872, 0.6309], ["O", 0.3146, 0.1859, 0.5867], ["O", 0.4902, 0.4126, 0.7044], ["Ge", 0.0065, 0.0122, 0.6186], ["O", 0.8395, 0.6477, 0.5851], ["O", 0.1673, 0.3295, 0.9683], ["O", 0.9939, 0.4989, 0.5853], ["O", 0.1919, 0.3195, 0.6872], ["Ge", 0.0906, 0.3896, 0.7026], ["Ge", 0.1336, 0.7959, 0.6192], ["Ge", 0.5298, 0.7744, 0.894], ["O", 0.5141, 0.7398, 0.6318], ["O", 0.5315, 0.0353, 0.586], ["Ge", 0.5952, 0.4465, 0.8422], ["O", 0.8422, 0.5139, 0.9198], ["Sc", 0.6307, 0.0258, 0.8429], ["O", 0.1661, 0.8406, 0.5858], ["O", 0.5821, 0.4258, 0.7557], ["O", 0.108, 0.7351, 0.853], ["Ge", 0.774, 0.8546, 0.8551], ["O", 0.6663, 0.3172, 0.966], ["O", 0.7698, 0.5526, 0.8567], ["O", 0.4247, 0.3688, 0.6497], ["O", 0.0009, 0.501, 0.9679], ["O", 0.7064, 0.6997, 0.7841], ["O", 0.534, 0.1988, 0.6275], ["O", 0.644, 0.9232, 0.9141], ["O", 0.8524, 0.1828, 0.966], ["Sc", 0.8176, 0.3436, 0.9371], ["O", 0.5171, 0.6891, 0.7275], ["Ge", 0.5793, 0.6955, 0.8067], ["O", 0.1679, 0.8277, 0.9684], ["Ge", 0.5774, 0.3391, 0.724], ["O", 0.7686, 0.4202, 0.7216], ["O", 0.9567, 0.0914, 0.9185], ["Ge", 0.687, 0.7866, 0.7116], ["O", 0.2014, 0.8785, 0.7305], ["O", 0.6767, 0.8596, 0.8255], ["O", 0.3402, 0.1617, 0.9661], ["O", 0.0082, 0.0374, 0.9667], ["O", 0.8382, 0.6687, 0.9678], ["Ge", 0.3786, 0.4262, 0.6804], ["Ge", 0.8031, 0.0751, 0.9029], ["O", 0.5729, 0.3289, 0.8161], ["Sc", 0.3114, 0.3405, 0.6086], ["O", 0.4674, 0.1505, 0.7225], ["Ge", 0.386, 0.9659, 0.7309], ["O", 0.0792, 0.9133, 0.6356], ["O", 0.994, 0.9897, 0.5843], ["O", 0.5256, 0.2308, 0.9177], ["O", 0.4519, 0.8313, 0.8691], ["O", 0.4397, 0.9637, 0.7656], ["O", 0.3975, 0.6008, 0.6785], ["O", 0.8365, 0.1875, 0.5853], ["O", 0.746, 0.9685, 0.7193], ["O", 0.7252, 0.7554, 0.6793], ["Ge", 0.3759, 0.6813, 0.7082], ["O", 0.7794, 0.2198, 0.9053], ["Ge", 0.8476, 0.6645, 0.9325], ["Sc", 0.8424, 0.7195, 0.6528], ["O", 0.729, 0.1596, 0.8112], ["O", 0.6405, 0.7241, 0.8751], ["O", 0.0471, 0.3652, 0.9296], ["O", 0.9826, 0.4158, 0.7839]]}, "structure_after_r2scan": {"lattice_angstrom": [[9.228, 5.328, 0.0], [-9.228, 5.328, 0.0], [0.0, 0.0, 49.606]], "sites_fractional": [["Si", 0.0005, 0.5006, 0.5515], ["Si", 0.1668, 0.8346, 0.5526], ["Si", 0.9994, 0.9994, 0.5518], ["Si", 0.1647, 0.3339, 0.5504], ["Si", 0.3343, 0.6693, 0.5524], ["Si", 0.3305, 0.1691, 0.5542], ["Si", 0.4961, 0.4993, 0.554], ["Si", 0.6671, 0.8354, 0.5525], ["Si", 0.5053, 0.006, 0.5531], ["Si", 0.6682, 0.3351, 0.551], ["Si", 0.8332, 0.6634, 0.5526], ["Si", 0.8342, 0.1699, 0.5517], ["C", 0.1671, 0.6683, 0.5401], ["C", 0.3345, 0.0024, 0.5414], ["C", 0.1652, 0.1662, 0.5394], ["C", 0.3332, 0.5022, 0.5396], ["C", 0.5009, 0.8362, 0.5402], ["C", 0.4995, 0.3341, 0.5406], ["C", 0.666, 0.6665, 0.5412], ["C", 0.8336, 0.0019, 0.54], ["C", 0.6682, 0.1692, 0.539], ["C", 0.8344, 0.5004, 0.5389], ["C", 0.9993, 0.8324, 0.5401], ["C", 0.9994, 0.3349, 0.5389], ["Si", 0.1667, 0.6669, 0.5018], ["Si", 0.3337, 0.0007, 0.5024], ["Si", 0.1665, 0.1662, 0.5016], ["Si", 0.3338, 0.5007, 0.5017], ["Si", 0.5001, 0.8339, 0.502], ["Si", 0.4995, 0.3333, 0.5022], ["Si", 0.6662, 0.6661, 0.5023], ["Si", 0.8334, 0.0004, 0.5017], ["Si", 0.6668, 0.1669, 0.5014], ["Si", 0.8335, 0.5, 0.5013], ["Si", 0.9998, 0.8329, 0.5018], ["Si", 0.9995, 0.3335, 0.5012], ["C", 0.1667, 0.5, 0.4891], ["C", 0.3333, 0.8333, 0.4891], ["C", 0.1667, 1.0, 0.4891], ["C", 0.3333, 0.3333, 0.4891], ["C", 0.5, 0.6667, 0.4891], ["C", 0.5, 0.1667, 0.4891], ["C", 0.6667, 0.5, 0.4891], ["C", 0.8333, 0.8333, 0.4891], ["C", 0.6667, 1.0, 0.4891], ["C", 0.8333, 0.3333, 0.4891], ["C", 0.0, 0.6667, 0.4891], ["C", 0.0, 0.1667, 0.4891], ["Si", 0.1667, 0.5, 0.4509], ["Si", 0.3333, 0.8333, 0.4509], ["Si", 0.1667, 1.0, 0.4509], ["Si", 0.3333, 0.3333, 0.4509], ["Si", 0.5, 0.6667, 0.4509], ["Si", 0.5, 0.1667, 0.4509], ["Si", 0.6667, 0.5, 0.4509], ["Si", 0.8333, 0.8333, 0.4509], ["Si", 0.6667, 1.0, 0.4509], ["Si", 0.8333, 0.3333, 0.4509], ["Si", 0.0, 0.6667, 0.4509], ["Si", 0.0, 0.1667, 0.4509], ["C", 0.1667, 0.6667, 0.4382], ["C", 0.3333, 0.0, 0.4382], ["C", 0.1667, 0.1667, 0.4382], ["C", 0.3333, 0.5, 0.4382], ["C", 0.5, 0.8333, 0.4382], ["C", 0.5, 0.3333, 0.4382], ["C", 0.6667, 0.6667, 0.4382], ["C", 0.8333, 0.0, 0.4382], ["C", 0.6667, 0.1667, 0.4382], ["C", 0.8333, 0.5, 0.4382], ["C", 0.0, 0.8333, 0.4382], ["C", 0.0, 0.3333, 0.4382], ["Si", 0.1667, 0.6667, 0.4002], ["Si", 0.3333, 0.0, 0.4002], ["Si", 0.1667, 0.1667, 0.4002], ["Si", 0.3333, 0.5, 0.4002], ["Si", 0.5, 0.8333, 0.4002], ["Si", 0.5, 0.3333, 0.4002], ["Si", 0.6667, 0.6667, 0.4002], ["Si", 0.8333, 0.0, 0.4002], ["Si", 0.6667, 0.1667, 0.4002], ["Si", 0.8333, 0.5, 0.4002], ["Si", 0.0, 0.8333, 0.4002], ["Si", 0.0, 0.3333, 0.4002], ["C", 1.0, 0.5, 0.3876], ["C", 0.1667, 0.8333, 0.3876], ["C", 0.0, 0.0, 0.3876], ["C", 0.1667, 0.3333, 0.3876], ["C", 0.3333, 0.6667, 0.3876], ["C", 0.3333, 0.1667, 0.3876], ["C", 0.5, 0.5, 0.3876], ["C", 0.6667, 0.8333, 0.3876], ["C", 0.5, 1.0, 0.3876], ["C", 0.6667, 0.3333, 0.3876], ["C", 0.8333, 0.6667, 0.3876], ["C", 0.8333, 0.1667, 0.3876], ["Si", 1.0, 0.5, 0.3494], ["Si", 0.1667, 0.8333, 0.3494], ["Si", 0.0, 0.0, 0.3494], ["Si", 0.1667, 0.3333, 0.3494], ["Si", 0.3333, 0.6667, 0.3494], ["Si", 0.3333, 0.1667, 0.3494], ["Si", 0.5, 0.5, 0.3494], ["Si", 0.6667, 0.8333, 0.3494], ["Si", 0.5, 1.0, 0.3494], ["Si", 0.6667, 0.3333, 0.3494], ["Si", 0.8333, 0.6667, 0.3494], ["Si", 0.8333, 0.1667, 0.3494], ["C", 0.1667, 0.6667, 0.3367], ["C", 0.3333, 0.0, 0.3367], ["C", 0.1667, 0.1667, 0.3367], ["C", 0.3333, 0.5, 0.3367], ["C", 0.5, 0.8333, 0.3367], ["C", 0.5, 0.3333, 0.3367], ["C", 0.6667, 0.6667, 0.3367], ["C", 0.8333, 0.0, 0.3367], ["C", 0.6667, 0.1667, 0.3367], ["C", 0.8333, 0.5, 0.3367], ["C", 0.0, 0.8333, 0.3367], ["C", 0.0, 0.3333, 0.3367], ["H", 0.1667, 0.6667, 0.3151], ["H", 0.3333, 0.0, 0.3151], ["H", 0.1667, 0.1667, 0.3151], ["H", 0.3333, 0.5, 0.3151], ["H", 0.5, 0.8333, 0.3151], ["H", 0.5, 0.3333, 0.3151], ["H", 0.6667, 0.6667, 0.3151], ["H", 0.8333, 0.0, 0.3151], ["H", 0.6667, 0.1667, 0.3151], ["H", 0.8333, 0.5, 0.3151], ["H", 0.0, 0.8333, 0.3151], ["H", 0.0, 0.3333, 0.3151], ["Si", 0.9992, 0.4995, 0.001], ["Si", 0.166, 0.8326, 0.0011], ["Si", 0.0009, 0.0042, 0.9993], ["Si", 0.1694, 0.3309, 0.0015], ["Si", 0.3266, 0.6597, 0.0002], ["Si", 0.3348, 0.1661, 0.0], ["Si", 0.5004, 0.4995, 0.0003], ["Si", 0.6631, 0.8287, 0.9998], ["Si", 0.4994, 0.9987, 0.9996], ["Si", 0.6641, 0.3276, 0.9985], ["Si", 0.8344, 0.666, 0.0004], ["Si", 0.835, 0.1668, 0.9993], ["C", 0.1649, 0.6652, 0.0133], ["C", 0.3339, 0.9993, 0.0128], ["C", 0.1687, 0.165, 0.0132], ["C", 0.3341, 0.4986, 0.0132], ["C", 0.496, 0.8297, 0.0116], ["C", 0.5013, 0.3331, 0.0121], ["C", 0.6671, 0.6655, 0.0128], ["C", 0.8305, 0.9981, 0.0117], ["C", 0.6677, 0.1646, 0.0121], ["C", 0.8305, 0.4961, 0.0121], ["C", 0.9997, 0.8353, 0.0123], ["C", 0.0009, 0.3324, 0.0128], ["Si", 0.1665, 0.6663, 0.0511], ["Si", 0.3334, 1.0, 0.0507], ["Si", 0.1673, 0.166, 0.0509], ["Si", 0.3335, 0.4997, 0.051], ["Si", 0.499, 0.8327, 0.0503], ["Si", 0.5005, 0.3335, 0.0504], ["Si", 0.6668, 0.6665, 0.0507], ["Si", 0.8325, 0.9995, 0.0503], ["Si", 0.6672, 0.1663, 0.0504], ["Si", 0.8322, 0.4987, 0.0505], ["Si", 0.9998, 0.8343, 0.0505], ["Si", 0.9998, 0.333, 0.0508], ["C", 0.1667, 0.5, 0.0633], ["C", 0.3333, 0.8333, 0.0633], ["C", 0.1667, 1.0, 0.0633], ["C", 0.3333, 0.3333, 0.0633], ["C", 0.5, 0.6667, 0.0633], ["C", 0.5, 0.1667, 0.0633], ["C", 0.6667, 0.5, 0.0633], ["C", 0.8333, 0.8333, 0.0633], ["C", 0.6667, 1.0, 0.0633], ["C", 0.8333, 0.3333, 0.0633], ["C", 0.0, 0.6667, 0.0633], ["C", 0.0, 0.1667, 0.0633], ["Si", 0.1667, 0.5, 0.1015], ["Si", 0.3333, 0.8333, 0.1015], ["Si", 0.1667, 1.0, 0.1015], ["Si", 0.3333, 0.3333, 0.1015], ["Si", 0.5, 0.6667, 0.1015], ["Si", 0.5, 0.1667, 0.1015], ["Si", 0.6667, 0.5, 0.1015], ["Si", 0.8333, 0.8333, 0.1015], ["Si", 0.6667, 1.0, 0.1015], ["Si", 0.8333, 0.3333, 0.1015], ["Si", 0.0, 0.6667, 0.1015], ["Si", 0.0, 0.1667, 0.1015], ["C", 0.1667, 0.6667, 0.1142], ["C", 0.3333, 0.0, 0.1142], ["C", 0.1667, 0.1667, 0.1142], ["C", 0.3333, 0.5, 0.1142], ["C", 0.5, 0.8333, 0.1142], ["C", 0.5, 0.3333, 0.1142], ["C", 0.6667, 0.6667, 0.1142], ["C", 0.8333, 0.0, 0.1142], ["C", 0.6667, 0.1667, 0.1142], ["C", 0.8333, 0.5, 0.1142], ["C", 0.0, 0.8333, 0.1142], ["C", 0.0, 0.3333, 0.1142], ["Si", 0.1667, 0.6667, 0.1523], ["Si", 0.3333, 0.0, 0.1523], ["Si", 0.1667, 0.1667, 0.1523], ["Si", 0.3333, 0.5, 0.1523], ["Si", 0.5, 0.8333, 0.1523], ["Si", 0.5, 0.3333, 0.1523], ["Si", 0.6667, 0.6667, 0.1523], ["Si", 0.8333, 0.0, 0.1523], ["Si", 0.6667, 0.1667, 0.1523], ["Si", 0.8333, 0.5, 0.1523], ["Si", 0.0, 0.8333, 0.1523], ["Si", 0.0, 0.3333, 0.1523], ["C", 1.0, 0.5, 0.1649], ["C", 0.1667, 0.8333, 0.1649], ["C", 0.0, 0.0, 0.1649], ["C", 0.1667, 0.3333, 0.1649], ["C", 0.3333, 0.6667, 0.1649], ["C", 0.3333, 0.1667, 0.1649], ["C", 0.5, 0.5, 0.1649], ["C", 0.6667, 0.8333, 0.1649], ["C", 0.5, 1.0, 0.1649], ["C", 0.6667, 0.3333, 0.1649], ["C", 0.8333, 0.6667, 0.1649], ["C", 0.8333, 0.1667, 0.1649], ["Si", 1.0, 0.5, 0.203], ["Si", 0.1667, 0.8333, 0.203], ["Si", 0.0, 0.0, 0.203], ["Si", 0.1667, 0.3333, 0.203], ["Si", 0.3333, 0.6667, 0.203], ["Si", 0.3333, 0.1667, 0.203], ["Si", 0.5, 0.5, 0.203], ["Si", 0.6667, 0.8333, 0.203], ["Si", 0.5, 1.0, 0.203], ["Si", 0.6667, 0.3333, 0.203], ["Si", 0.8333, 0.6667, 0.203], ["Si", 0.8333, 0.1667, 0.203], ["C", 0.1667, 0.6667, 0.2157], ["C", 0.3333, 0.0, 0.2157], ["C", 0.1667, 0.1667, 0.2157], ["C", 0.3333, 0.5, 0.2157], ["C", 0.5, 0.8333, 0.2157], ["C", 0.5, 0.3333, 0.2157], ["C", 0.6667, 0.6667, 0.2157], ["C", 0.8333, 0.0, 0.2157], ["C", 0.6667, 0.1667, 0.2157], ["C", 0.8333, 0.5, 0.2157], ["C", 0.0, 0.8333, 0.2157], ["C", 0.0, 0.3333, 0.2157], ["H", 0.1667, 0.6667, 0.2373], ["H", 0.3333, 0.0, 0.2373], ["H", 0.1667, 0.1667, 0.2373], ["H", 0.3333, 0.5, 0.2373], ["H", 0.5, 0.8333, 0.2373], ["H", 0.5, 0.3333, 0.2373], ["H", 0.6667, 0.6667, 0.2373], ["H", 0.8333, 0.0, 0.2373], ["H", 0.6667, 0.1667, 0.2373], ["H", 0.8333, 0.5, 0.2373], ["H", 0.0, 0.8333, 0.2373], ["H", 0.0, 0.3333, 0.2373], ["Sc", 0.017, 0.3312, 0.6116], ["O", 0.9318, 0.6398, 0.6869], ["Ge", 0.336, 0.6615, 0.6198], ["O", 0.324, 0.9924, 0.9254], ["O", 0.9058, 0.5673, 0.8107], ["O", 0.2272, 0.479, 0.6279], ["O", 0.9733, 0.6339, 0.629], ["O", 0.7053, 0.2111, 0.7647], ["O", 0.0158, 0.963, 0.7286], ["Ge", 0.9308, 0.6367, 0.8439], ["O", 0.8291, 0.3413, 0.624], ["O", 0.202, 0.5226, 0.7203], ["O", 0.4318, 0.9134, 0.8194], ["Ge", 0.4611, 0.1263, 0.9477], ["O", 0.6996, 0.0482, 0.6289], ["O", 0.4253, 0.8303, 0.7082], ["Ge", 0.4879, 0.1592, 0.8837], ["Sc", 0.0059, 0.7745, 0.7235], ["Ge", 0.0103, 0.5548, 0.7856], ["O", 0.4992, 0.5051, 0.967], ["O", 0.0754, 0.1817, 0.6284], ["Ge", 0.377, 0.7926, 0.7917], ["O", 0.9276, 0.604, 0.7588], ["O", 0.6773, 0.3436, 0.6746], ["O", 0.7811, 0.6795, 0.7324], ["O", 0.3341, 0.681, 0.5852], ["Sc", 0.5657, 0.1394, 0.7946], ["O", 0.3076, 0.6352, 0.967], ["O", 0.6983, 0.6662, 0.924], ["Ge", 0.1726, 0.8334, 0.9341], ["O", 0.01, 0.8126, 0.9213], ["O", 0.1913, 0.6906, 0.7872], ["O", 0.1834, 0.6812, 0.9227], ["O", 0.4494, 0.6778, 0.7917], ["Ge", 0.6667, 0.88, 0.6185], ["O", 0.2729, 0.7742, 0.6338], ["O", 0.6714, 0.8384, 0.5852], ["Ge", 0.5923, 0.3412, 0.6443], ["O", 0.9787, 0.3956, 0.6812], ["O", 0.4491, 0.6464, 0.9201], ["Ge", 0.6727, 0.1692, 0.6066], ["O", 0.1543, 0.3321, 0.5832], ["O", 0.483, 0.3095, 0.8694], ["O", 0.6038, 0.1283, 0.8626], ["Ge", 0.7395, 0.5631, 0.7606], ["Sc", 0.3012, 0.8352, 0.8596], ["O", 0.3232, 0.0087, 0.8733], ["O", 0.9746, 0.2253, 0.7245], ["O", 0.499, 0.0065, 0.9664], ["O", 0.5213, 0.5154, 0.8294], ["O", 0.6885, 0.3392, 0.5846], ["Ge", 0.8417, 0.4985, 0.6042], ["Ge", 0.9199, 0.0497, 0.7361], ["Ge", 0.8469, 0.2057, 0.7808], ["Ge", 0.0207, 0.1932, 0.9499], ["O", 0.827, 0.0088, 0.8654], ["Ge", 0.1523, 0.5427, 0.946], ["O", 0.9039, 0.0844, 0.7706], ["O", 0.9319, 0.806, 0.8447], ["O", 0.6479, 0.814, 0.9667], ["Ge", 0.5691, 0.6582, 0.9467], ["O", 0.709, 0.5146, 0.6311], ["O", 0.4717, 0.4858, 0.5866], ["Ge", 0.8514, 0.4492, 0.6889], ["O", 0.8249, 0.875, 0.6316], ["O", 0.3157, 0.1814, 0.5866], ["O", 0.4775, 0.3706, 0.7062], ["Ge", 0.0042, 0.0041, 0.6189], ["O", 0.8375, 0.6419, 0.5854], ["O", 0.1725, 0.3266, 0.9685], ["O", 0.9944, 0.4948, 0.5853], ["O", 0.1908, 0.291, 0.6868], ["Ge", 0.0889, 0.3587, 0.7024], ["Ge", 0.1345, 0.7906, 0.6189], ["Ge", 0.5576, 0.7629, 0.8946], ["O", 0.5128, 0.7343, 0.6326], ["O", 0.5333, 0.0279, 0.5857], ["Ge", 0.5903, 0.4039, 0.8421], ["O", 0.8492, 0.5092, 0.9205], ["Sc", 0.6446, 0.0016, 0.8437], ["O", 0.1667, 0.8388, 0.5858], ["O", 0.5888, 0.3912, 0.7558], ["O", 0.1016, 0.6797, 0.8535], ["Ge", 0.7928, 0.8329, 0.8548], ["O", 0.6536, 0.3016, 0.9653], ["O", 0.764, 0.5084, 0.8569], ["O", 0.4258, 0.348, 0.6498], ["O", 0.999, 0.5028, 0.9676], ["O", 0.7131, 0.6608, 0.7856], ["O", 0.5362, 0.184, 0.6272], ["O", 0.6743, 0.9195, 0.9124], ["O", 0.8563, 0.1831, 0.9653], ["Sc", 0.8173, 0.3311, 0.9357], ["O", 0.5183, 0.6542, 0.7291], ["Ge", 0.5876, 0.6623, 0.808], ["O", 0.1614, 0.8225, 0.9687], ["Ge", 0.5799, 0.3074, 0.7237], ["O", 0.771, 0.3917, 0.721], ["O", 0.9877, 0.1035, 0.9179], ["Ge", 0.6901, 0.7544, 0.7138], ["O", 0.205, 0.8468, 0.7319], ["O", 0.69, 0.8302, 0.8253], ["O", 0.3473, 0.1686, 0.9669], ["O", 0.0067, 0.0339, 0.9669], ["O", 0.8342, 0.6645, 0.968], ["Ge", 0.3781, 0.3954, 0.6808], ["Ge", 0.8317, 0.0732, 0.9014], ["O", 0.5749, 0.2956, 0.8147], ["Sc", 0.313, 0.3357, 0.6078], ["O", 0.4736, 0.118, 0.724], ["Ge", 0.3898, 0.9331, 0.7316], ["O", 0.0791, 0.9061, 0.6357], ["O", 0.9907, 0.9849, 0.5847], ["O", 0.5571, 0.216, 0.9171], ["O", 0.4764, 0.8149, 0.8691], ["O", 0.4457, 0.9304, 0.7662], ["O", 0.4039, 0.5724, 0.6795], ["O", 0.8364, 0.1842, 0.5851], ["O", 0.7452, 0.9329, 0.7233], ["O", 0.7315, 0.7325, 0.6813], ["Ge", 0.3783, 0.647, 0.7094], ["O", 0.8046, 0.2156, 0.9032], ["Ge", 0.8517, 0.6591, 0.9332], ["Sc", 0.8446, 0.707, 0.652], ["O", 0.741, 0.1295, 0.8108], ["O", 0.6588, 0.7043, 0.8749], ["O", 0.0543, 0.3738, 0.9299], ["O", 0.9971, 0.3851, 0.7837]]}, "definitions": "The barrier for holes is the channel's valence edge less the insulator's, and that for electrons is the insulator's conduction edge less the channel's. By our own rule, the glass's valence edge passes over one filled level for every 20 anions, which in oxides usually puts it 0.2 to 0.7 eV under the highest, and with nitrogen can put it further. Its conduction edge passes over up to as many empty levels that are spread over fewer than ten atoms.", "run_times": ["r²SCAN and HSE06 on the channel's crystal (8 atoms): 8 s on 16 vCPUs (Intel Xeon).", "melt, quench and vibrations of the glass with PET-MAD, 6 runs (116 atoms): 2,376 to 3,223 s each on 4 vCPUs (AMD EPYC).", "r²SCAN relaxation of the glass in the DFT code, 6 runs (116 atoms): 226 to 711 s each on 16 vCPUs (AMD EPYC, Intel Xeon).", "levels of the glass in the DFT code, once with HSE06 and twice with dielectric-dependent PBE0, 6 runs (116 atoms): 438 to 780 s each on 16 vCPUs (AMD EPYC).", "melt and quench of the insulator on the channel with PET-MAD, 10 runs (296 atoms): 1,007 to 4,465 s each on 16 vCPUs (AMD EPYC, Intel Xeon).", "r²SCAN relaxation of the stack in the DFT code, 10 runs (392 atoms): 260 to 508 s each on 16 vCPUs (AMD EPYC, Intel Xeon)."]}